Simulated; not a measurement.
{"material": "amorphous Ti₀.₉Ta₀.₁O₁.₇₆N₀.₂ on 4H-SiC", "family": "amorphous insulators on GaN and silicon carbide", "design": {"channel": "4H-SiC", "host": "Ti", "guest": "Ta", "share": 0.1, "nitrogen": 0.1}, "what": "one cell of amorphous Ti₀.₉Ta₀.₁O₁.₇₆N₀.₂", "formula": "Ta4Ti32N8O62", "method": "Quenched from the melt with the learned potential PET-MAD, which also gave the vibrations, and relaxed with its cell in r²SCAN (our DFT code). The gap with vibrations is from one snapshot, so its difference from the gap at rest is noisy. A gap is at Γ. It passes over one filled level for every 20 anions, and up to as many empty ones that are spread over fewer than ten atoms. The number of empty levels that are passed over is 1 in r²SCAN, 1 in HSE06, and in dielectric-dependent PBE0 1 at rest and 2 in the snapshot. So those four gaps may not all end on the same level. With 1 empty level passed over in each, and the same filled ones, the gaps would be 2.96, 4.02, 4.20 and 3.91 eV. Our DFT code is version 0.2.0, and VASP is version 6.6.1, in our patched build r10. PET-MAD gives forces in two ways, as the gradient of its energy and by a quicker direct prediction, which needn't agree with it. This cell was quenched with the gradient, and the glasses in the method's own check against measurements with the direct forces. The optical permittivity is from r²SCAN in VASP.", "check_against_measurements": {"summary": "Barriers for holes were compared with 18 photoemission values from three groups, mostly of simple oxides on GaN. A change of insulator within one group's values was 0.63 eV off, against 1.03 eV for predicting no change, but among the metal oxides alone it was hardly better than predicting no change. Barriers for electrons failed the same check (1.6 eV off, no better than no change), and oxynitrides, the interface's own dipole and the other properties are unchecked.", "properties": {"barrier for holes": {"bar": "missed, with an error in a change of 0.63 eV, where 0.5 was allowed and predicting no change gives 1.03", "least_change_taken_as_resolved": "0.65 eV"}}, "failed": {"barrier for electrons": "an error in a change of 1.63 eV, against a bar of 0.50 and 1.60 for predicting no change"}}, "known_limit": "Against 12 measured cases on GaN and SiC, ten of this method's conduction edges were within about 0.8 eV, as often high as low. MgO's was about 3 eV too low, and that of an oxide of Al and Ti 1.5 eV too high. So a change in the barrier for electrons between insulators was no better than predicting none.", "caveats": ["By our own rule, a cell is partly crystallised if its cations' strongest Bragg peak is over half a perfect crystal's. Glassy ones have 0.15 to 0.4 of it, and some lie between.", "The hybrid's gaps of these glasses can miss those of real films by about 2 eV either way. Silica's is 9.9 eV against a measured 8.9 (Afanas'ev and Stesmans, 2000), and MgO's barriers on GaN are 2.3 eV for holes and 0.1 for electrons, against a measured 1.2 and 2.8 (Supardan and colleagues, 2019)."], "quench_ps": 14.7, "partly_crystallised": false, "density_g_cm3": 4.141, "optical_permittivity_zz": 5.428, "gap_ev": {"r2scan": 2.958, "hse06": 4.019, "dielectric_dependent_pbe0": 4.199, "dielectric_dependent_pbe0_with_vibrations": 4.004}, "cations": {"Ta": {"anions_around": 6.0, "median_bond_angstrom": 1.999}, "Ti": {"anions_around": 5.531, "median_bond_angstrom": 1.958}}, "largest_force_left_ev_angstrom": 0.022, "structure_from_learned_potential": {"lattice_angstrom": [[11.044, 0.0, 0.0], [0.0, 11.044, 0.0], [0.0, 0.0, 11.044]], "sites_fractional": [["O", 0.5479, 0.3127, 0.2096], ["O", 0.8636, 0.2509, 0.4077], ["O", 0.27, 0.4248, 0.5182], ["O", 0.7679, 0.0084, 0.5161], ["O", 0.844, 0.95, 0.8058], ["O", 0.3447, 0.608, 0.0997], ["Ti", 0.4118, 0.8973, 0.7384], ["Ti", 0.5822, 0.4526, 0.2847], ["Ti", 0.6793, 0.8559, 0.434], ["Ti", 0.3158, 0.1616, 0.6947], ["Ti", 0.163, 0.1489, 0.3082], ["Ti", 0.0431, 0.5418, 0.3568], ["Ti", 0.4726, 0.6357, 0.4982], ["N", 0.587, 0.9396, 0.793], ["O", 0.1756, 0.1533, 0.8592], ["O", 0.9761, 0.8773, 0.1706], ["Ti", 0.7486, 0.1781, 0.5127], ["N", 0.0137, 0.4778, 0.518], ["O", 0.0025, 0.6963, 0.3592], ["Ti", 0.2059, 0.5055, 0.1188], ["O", 0.1292, 0.677, 0.0637], ["O", 0.6524, 0.8674, 0.2516], ["Ti", 0.4058, 0.6459, 0.77], ["Ta", 0.4935, 0.6068, 0.0285], ["O", 0.4473, 0.4963, 0.3748], ["O", 0.8619, 0.3216, 0.1328], ["N", 0.4409, 0.5016, 0.8942], ["O", 0.2503, 0.1417, 0.1467], ["O", 0.3608, 0.7955, 0.8487], ["Ti", 0.1504, 0.9985, 0.5546], ["Ti", 0.9926, 0.0146, 0.8332], ["Ti", 0.129, 0.3529, 0.5527], ["O", 0.0246, 0.1689, 0.2147], ["Ti", 0.6779, 0.5984, 0.7299], ["O", 0.0179, 0.8612, 0.9318], ["O", 0.4495, 0.7631, 0.6429], ["N", 0.0912, 0.3766, 0.7285], ["O", 0.5977, 0.703, 0.4256], ["Ti", 0.5192, 0.9186, 0.1734], ["O", 0.4839, 0.0739, 0.2378], ["O", 0.139, 0.8466, 0.4787], ["N", 0.7937, 0.3227, 0.6197], ["O", 0.5688, 0.6809, 0.8672], ["Ti", 0.2929, 0.4029, 0.3544], ["O", 0.3947, 0.0645, 0.8319], ["O", 0.7679, 0.7304, 0.8206], ["O", 0.611, 0.1879, 0.4343], ["Ta", 0.7275, 0.9541, 0.6857], ["N", 0.5175, 0.5451, 0.6608], ["O", 0.532, 0.7784, 0.0553], ["Ta", 0.7669, 0.2767, 0.7871], ["O", 0.6865, 0.4448, 0.405], ["O", 0.0448, 0.4584, 0.1819], ["Ti", 0.2894, 0.8485, 0.366], ["O", 0.1803, 0.1781, 0.5896], ["O", 0.2974, 0.0148, 0.4062], ["O", 0.7087, 0.1297, 0.6869], ["N", 0.1076, 0.4343, 0.9623], ["O", 0.3041, 0.3784, 0.1659], ["O", 0.8916, 0.4715, 0.3294], ["Ti", 0.0505, 0.2785, 0.8525], ["O", 0.9323, 0.1765, 0.7707], ["O", 0.4365, 0.172, 0.0155], ["O", 0.2087, 0.5421, 0.296], ["O", 0.5833, 0.9847, 0.0196], ["O", 0.7072, 0.8088, 0.5968], ["Ti", 0.5546, 0.1022, 0.9035], ["Ti", 0.4139, 0.2209, 0.1801], ["Ti", 0.4652, 0.0968, 0.4283], ["Ti", 0.9467, 0.4508, 0.0401], ["O", 0.7934, 0.0616, 0.1654], ["O", 0.8879, 0.3458, 0.907], ["Ti", 0.8521, 0.1683, 0.0562], ["Ti", 0.0207, 0.86, 0.3485], ["O", 0.4339, 0.1424, 0.583], ["Ti", 0.906, 0.7235, 0.9128], ["O", 0.2407, 0.9405, 0.011], ["Ti", 0.2765, 0.0929, 0.9835], ["O", 0.3517, 0.2343, 0.3468], ["O", 0.9951, 0.6336, 0.8088], ["O", 0.2874, 0.9725, 0.6527], ["Ti", 0.1199, 0.8329, 0.0759], ["O", 0.2537, 0.5928, 0.7448], ["O", 0.8445, 0.8701, 0.3532], ["Ti", 0.9585, 0.305, 0.2834], ["O", 0.6926, 0.4523, 0.8024], ["N", 0.1226, 0.3092, 0.369], ["O", 0.5842, 0.2583, 0.8215], ["O", 0.3411, 0.7116, 0.4451], ["O", 0.984, 0.1105, 0.9828], ["O", 0.3595, 0.3118, 0.7393], ["O", 0.8799, 0.5962, 0.0205], ["Ti", 0.1192, 0.5241, 0.8091], ["O", 0.7346, 0.1547, 0.9366], ["O", 0.7814, 0.5775, 0.6032], ["O", 0.6013, 0.5419, 0.141], ["Ti", 0.8111, 0.9024, 0.1828], ["Ti", 0.6415, 0.8292, 0.9317], ["Ta", 0.8344, 0.4493, 0.5047], ["O", 0.7801, 0.8266, 0.0299], ["O", 0.0644, 0.0418, 0.403], ["O", 0.3988, 0.8409, 0.2418], ["O", 0.0511, 0.9782, 0.6848], ["O", 0.1687, 0.8493, 0.2503], ["O", 0.5425, 0.9499, 0.4544], ["Ti", 0.4961, 0.4026, 0.7752]]}, "structure_after_r2scan": {"lattice_angstrom": [[11.222, -0.025, -0.044], [-0.025, 10.886, 0.014], [-0.044, 0.014, 11.027]], "sites_fractional": [["O", 0.5439, 0.3149, 0.216], ["O", 0.8626, 0.2434, 0.4043], ["O", 0.2656, 0.4291, 0.5192], ["O", 0.7628, 0.0039, 0.5155], ["O", 0.8476, 0.9441, 0.7992], ["O", 0.3476, 0.6053, 0.0987], ["Ti", 0.4122, 0.9005, 0.7393], ["Ti", 0.5807, 0.4558, 0.2899], ["Ti", 0.6802, 0.8555, 0.4323], ["Ti", 0.3152, 0.161, 0.6953], ["Ti", 0.1641, 0.15, 0.3074], ["Ti", 0.046, 0.5374, 0.3545], ["Ti", 0.4723, 0.637, 0.5001], ["N", 0.5872, 0.9448, 0.7965], ["O", 0.1764, 0.1556, 0.8589], ["O", 0.9741, 0.8746, 0.1694], ["Ti", 0.7473, 0.1783, 0.5115], ["N", 0.014, 0.4789, 0.5178], ["O", 0.0064, 0.6938, 0.3528], ["Ti", 0.2064, 0.5078, 0.12], ["O", 0.1338, 0.6759, 0.0628], ["O", 0.6541, 0.869, 0.2517], ["Ti", 0.407, 0.6466, 0.7717], ["Ta", 0.4945, 0.6044, 0.0303], ["O", 0.4464, 0.4937, 0.3797], ["O", 0.8656, 0.3215, 0.1305], ["N", 0.4443, 0.4969, 0.8941], ["O", 0.2523, 0.1405, 0.1449], ["O", 0.365, 0.7973, 0.8506], ["Ti", 0.1515, 0.9946, 0.555], ["Ti", 0.9915, 0.0145, 0.8296], ["Ti", 0.1285, 0.3543, 0.5541], ["O", 0.0302, 0.1689, 0.2123], ["Ti", 0.6783, 0.603, 0.7265], ["O", 0.0151, 0.8602, 0.9325], ["O", 0.4477, 0.7655, 0.6427], ["N", 0.092, 0.3792, 0.7295], ["O", 0.5949, 0.7008, 0.4226], ["Ti", 0.5181, 0.9186, 0.1775], ["O", 0.4811, 0.0753, 0.2411], ["O", 0.1384, 0.843, 0.4768], ["N", 0.7948, 0.3241, 0.6169], ["O", 0.5661, 0.6807, 0.8688], ["Ti", 0.2933, 0.4038, 0.3568], ["O", 0.3935, 0.0655, 0.8346], ["O", 0.7621, 0.7309, 0.8216], ["O", 0.6067, 0.1922, 0.441], ["Ta", 0.7248, 0.9514, 0.6867], ["N", 0.5179, 0.5467, 0.6603], ["O", 0.5323, 0.7777, 0.0587], ["Ta", 0.7673, 0.2784, 0.7858], ["O", 0.6902, 0.4471, 0.4049], ["O", 0.0459, 0.4591, 0.1802], ["Ti", 0.2875, 0.8456, 0.3645], ["O", 0.1826, 0.1777, 0.5889], ["O", 0.3003, 0.0095, 0.4111], ["O", 0.7141, 0.1296, 0.685], ["N", 0.1058, 0.4341, 0.9609], ["O", 0.3021, 0.3774, 0.1676], ["O", 0.8948, 0.4673, 0.3291], ["Ti", 0.0506, 0.2793, 0.8531], ["O", 0.933, 0.1766, 0.7693], ["O", 0.4365, 0.1761, 0.0163], ["O", 0.21, 0.5437, 0.2946], ["O", 0.5817, 0.9871, 0.0243], ["O", 0.6978, 0.8046, 0.599], ["Ti", 0.5536, 0.1031, 0.9055], ["Ti", 0.4114, 0.2229, 0.1803], ["Ti", 0.4651, 0.0958, 0.4308], ["Ti", 0.9489, 0.453, 0.0391], ["O", 0.7989, 0.063, 0.1664], ["O", 0.8874, 0.3473, 0.9045], ["Ti", 0.8525, 0.1681, 0.0517], ["Ti", 0.021, 0.8597, 0.3452], ["O", 0.4338, 0.1305, 0.5889], ["Ti", 0.9037, 0.7257, 0.9094], ["O", 0.2371, 0.939, 0.0084], ["Ti", 0.2773, 0.0931, 0.9822], ["O", 0.3475, 0.2338, 0.3492], ["O", 0.9921, 0.6371, 0.8055], ["O", 0.2819, 0.9683, 0.6585], ["Ti", 0.1185, 0.8337, 0.076], ["O", 0.2558, 0.5928, 0.7543], ["O", 0.846, 0.8659, 0.3539], ["Ti", 0.9581, 0.3008, 0.283], ["O", 0.6951, 0.4543, 0.7991], ["N", 0.1213, 0.3113, 0.3689], ["O", 0.5873, 0.2574, 0.8181], ["O", 0.3398, 0.7092, 0.4457], ["O", 0.9841, 0.1114, 0.9807], ["O", 0.3621, 0.3129, 0.7344], ["O", 0.8817, 0.6006, 0.0216], ["Ti", 0.1174, 0.529, 0.8103], ["O", 0.7349, 0.1532, 0.9343], ["O", 0.7841, 0.5804, 0.6028], ["O", 0.6015, 0.5419, 0.1437], ["Ti", 0.8115, 0.9009, 0.1837], ["Ti", 0.6381, 0.8306, 0.9349], ["Ta", 0.8366, 0.4526, 0.5042], ["O", 0.7771, 0.8304, 0.0293], ["O", 0.0687, 0.0413, 0.4016], ["O", 0.3968, 0.8403, 0.2411], ["O", 0.0504, 0.9776, 0.6828], ["O", 0.1672, 0.8543, 0.2474], ["O", 0.5444, 0.949, 0.4492], ["Ti", 0.4983, 0.4019, 0.7725]]}, "run_times": ["r²SCAN and HSE06 on the channel's crystal in our DFT code (8 atoms): 8 s on 16 vCPUs (Intel Xeon).", "melt and quench of the insulator on the channel with PET-MAD, 10 runs (277 atoms): 1,419 to 4,903 s each on 16 vCPUs (AMD EPYC).", "r²SCAN relaxation of the stack in our DFT code, 10 runs (373 atoms): 224 to 1,053 s each on 16 vCPUs (AMD EPYC, Intel Xeon).", "melt, quench and vibrations of the glass with PET-MAD, on its energy's gradient, 6 runs (106 atoms): 3,143 to 3,924 s each on 4 vCPUs (AMD EPYC).", "r²SCAN relaxation of the glass in our DFT code, 6 runs (106 atoms): 143 to 708 s each on 16 vCPUs (AMD EPYC, Intel Xeon).", "levels of the glass in our DFT code, once with HSE06 and twice with dielectric-dependent PBE0, 6 runs (106 atoms): 337 to 594 s each on 16 vCPUs (AMD EPYC)."]}